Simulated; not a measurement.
{"formula": "Cu7S4", "space_group": "Pnma", "property": "relaxed structure and formation energy", "method": {"name": "r²SCAN", "program": "dft", "known_error": "On compounds other than oxides and halides in our tests, it missed measured formation enthalpies by 0.06 eV per atom and volumes by 1.6% on average. Its competing phases and elements may have used any of our builds. Put on one zero, their energies agreed within 0.13 meV per atom in nine of ten, but about one magnetic run in fifty ended in another state."}, "notes": ["The hull is built from a list of measured and predicted phases of these elements, in the same method. Most of those were relaxed by a learned potential and then loosely by DFT, which in a few left the potential's cell as it was.", "In our tests the cohesive energies of 22 transition metals missed by 0.4 eV per atom on average, and a compound carries its elements' errors in proportion.", "The states at the Fermi level are averaged over about 0.1 eV.", "A label such as Cu1 counts that element's sites, in the structure's order.", "The formation energy is relative to fcc Cu and orthorhombic S₈.", "Our list of phases has no other structure of this formula, so none was compared."], "structure": {"cell": {"a": 7.829, "b": 7.911, "c": 10.788}, "sites": [["Cu", "4c", 0.0145, 0.25, 0.0904], ["Cu", "4c", 0.0134, 0.25, 0.3434], ["Cu", "4c", 0.4211, 0.25, 0.8267], ["Cu", "8d", 0.1598, 0.0199, 0.9393], ["Cu", "8d", 0.2245, 0.089, 0.662], ["S", "4c", 0.2368, 0.25, 0.4845], ["S", "4c", 0.2886, 0.25, 0.0134], ["S", "8d", 0.0077, 0.0019, 0.2321]], "relaxed_in": "r²SCAN", "before_relaxation": {"source": "a measured one from the Crystallography Open Database", "space_group": "Pnma", "cell": {"a": 7.89, "b": 7.84, "c": 11.01}, "sites": [["Cu", "4c", 0.0168, 0.25, 0.0942], ["Cu", "4c", 0.021, 0.25, 0.3545], ["Cu", "4c", 0.4258, 0.25, 0.8335], ["Cu", "8d", 0.177, 0.0233, 0.9186], ["Cu", "8d", 0.2371, 0.0697, 0.6553], ["S", "4c", 0.246, 0.25, 0.4873], ["S", "4c", 0.285, 0.25, 0.0159], ["S", "8d", 0.0012, 0.002, 0.2389]]}}, "values": {"formation_energy_eV_per_atom": -0.237, "energy_above_hull_meV_per_atom": 6, "cohesive_energy_eV_per_atom": 3.79, "band_gap_eV": 0.0, "states_at_fermi_level_per_eV_per_atom": 0.39, "unenhanced_sommerfeld_coefficient_mJ_per_K2_per_mol_of_atoms": 0.92, "density_g_per_cm3": 5.7, "volume_Å3_per_atom": 15.19, "magnetic_order": "none", "dimensions_of_bonding": 3, "is_polar": false, "nearest_neighbours_Å": {"Cu–S": 2.23}, "neighbours": {"Cu1": "4 S (1 at 2.30, 1 at 2.32 and 2 at 2.49 Å) and 5 Cu (2 at 2.55, 2 at 2.70 and 1 at 2.73 Å)", "Cu2": "4 S (2 at 2.30, 1 at 2.32 and 1 at 2.34 Å) and 1 Cu at 2.73 Å [CuS₄ tetrahedron, angles 98 to 117°]", "Cu3 and Cu4": "3 S at 2.23 to 2.34 Å and 4 Cu at 2.55 to 2.84 Å", "Cu5": "4 S (3 at 2.26 to 2.34 and 1 at 3.13 Å) and 4 Cu at 2.55 to 2.71 Å [1 more Cu at 3.08 Å]", "S1 and S3": "6 Cu at 2.26 to 2.49 Å", "S2": "7 Cu (5 at 2.23 to 2.34 and 2 at 3.13 Å)"}, "lowest_mixture_of_other_formulas": [{"formula": "Cu3S2", "space_group": "P-42_1m", "share_of_atoms": 0.909, "formation_energy_eV_per_atom": -0.267, "structure_is_by_analogy": true}, {"formula": "Cu", "share_of_atoms": 0.091}], "energy_above_that_mixture_meV_per_atom": 6}, "measured": ["Measured at an unlisted temperature: a = 7.890 Å, b = 7.840 Å and c = 11.010 Å (Koto and Morimoto, Acta Crystallographica B, 1970; COD 9007514). The relaxed volume is 1.9% smaller. In the measured cell, the relaxed fractional coordinates put every atom within 0.27 Å of its measured place. One Cu atom's 4 nearest Cu in the measured crystal lie at a mean of 2.82 Å, and in the relaxed one the same atoms lie at a mean of 2.66 Å. Either the calculation or the measurement may be at fault, since published coordinates are often much less sure than the cell.", "Measured: density 5.68 g/cm³ (anilite, calculated from X-ray cell).", "Measured: density 5.68 g/cm³ (anilite, X-ray density).", "Measured on Cu1.75S (alloy, orthorhombic anilite, Pnma): optical gap 2.02 eV (direct-gap extrapolation, thermally evaporated film, Tauc plot).", "Measured: volume 15.48 Å³/atom (diffraction)."], "notes_on_the_results": {"notes": ["DFT reaches this structure both by itself and after a learned potential has taken the relaxation's first steps. No distortion of lower symmetry was looked for, except any that an order of spins or orbitals brings, so the crystal may be unstable against one.", "Through its 3 to 4 S, each Cu shares edges with 0 to 5 Cu, and corners with 11 to 16 Cu (Cu–S–Cu 67 to 161°).", "The relaxed crystal is itself among the listed phases, one from the Materials Project, and the Materials Project or the COD lists a sample in its space group.", "No lower state came from starting with parallel spins.", "Its Fermi level lies about 0.4 eV below a gap of about 0.8 eV, with 4 holes between them for every 44 atoms."]}, "run_times": {"relaxation_and_ground_state": ["The learned potential PET-MAD, first guess at the structure, which DFT may not use (44 atoms): 15 s on 4 vCPUs (AMD EPYC).", "r²SCAN single point, 4 runs (44 atoms): from 21 s (72 k-points, light settings) to 47 s (72 k-points, spin-polarised, light settings) on 16 vCPUs (AMD EPYC), summing to 2.6 min.", "r²SCAN single point (44 atoms, 150 k-points): 4 s on one H100 GPU.", "r²SCAN single point (44 atoms, 72 k-points, spin-polarised, light settings): 2.0 min on 4 vCPUs (AMD EPYC 9R14).", "r²SCAN relaxation (44 atoms, 72 k-points, 5 steps): 56 s on 16 vCPUs (AMD EPYC).", "r²SCAN relaxation (44 atoms, 24 k-points, 5 steps): 62 s on 4 vCPUs (Intel Xeon 6975P-C).", "r²SCAN single point with band energies (44 atoms, 72 k-points, bands at 92 k-points): 67 s on 16 vCPUs (AMD EPYC).", "Together these used 88 vCPU-minutes and 4 s of an H100."]}}